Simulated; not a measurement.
{"formula": "Zn2(SO3)(SO4)", "space_group": "P-1", "property": "spin–orbit splittings at the band edges", "method": {"name": "r²SCAN with spin–orbit coupling", "program": "dft", "known_error": "In our tests on 11 semiconductors with no atom heavier than tellurium, r²SCAN's split-off energies were typically 5% under the measured ones (in Carrier and Wei, arXiv:cond-mat/0403409), while its gaps are usually too narrow, and its spin splittings have had only one test against measurement (Sakano et al., arXiv:1205.3005)."}, "notes": ["The bands, and so the gap, were made self-consistent with spin–orbit coupling, with no atom moved.", "The crystal has an inversion, which with time reversal keeps every level twofold, so no band's spins are split.", "Coordinates of k are in the reciprocal axes of the conventional cell.", "The remaining notes are on the crystal's structure and ground state.", "The gap in r²SCAN is typically 20 to 30% too narrow, by our tests."], "values": {"r²SCAN_gap_without_the_coupling_eV": 4.11, "r²SCAN_gap_with_the_coupling_eV": 4.11, "valence_top_at": "zone-boundary point k = (0.5, 0, 0)", "conduction_bottom_at": "Γ", "valence_spin_splitting_meV": 0, "valence_spin_splitting_coefficient_α_eV_Å": 0, "conduction_spin_splitting_meV": 0, "conduction_spin_splitting_coefficient_α_eV_Å": 0}, "structure": {"cell": {"a": 5.606, "b": 5.762, "c": 9.116, "alpha": 75.12, "beta": 73.52, "gamma": 84.88}, "sites": [["Zn", "2i", 0.1187, 0.2476, 0.016], ["Zn", "2i", 0.2245, 0.1015, 0.534], ["S", "2i", 0.0064, 0.5241, 0.6906], ["S", "2i", 0.4826, 0.9539, 0.8113], ["O", "2i", 0.0268, 0.796, 0.5985], ["O", "2i", 0.0813, 0.5339, 0.8433], ["O", "2i", 0.2098, 0.9787, 0.9001], ["O", "2i", 0.2267, 0.3972, 0.6024], ["O", "2i", 0.387, 0.832, 0.2092], ["O", "2i", 0.408, 0.2626, 0.1034], ["O", "2i", 0.4747, 0.9124, 0.6554]], "relaxed_in": "r²SCAN", "starting_structure": "a calculated one from the Alexandria database"}, "ground_state": {"method": "r²SCAN", "program": "dft", "energy_above_hull_meV_per_atom": 99, "magnetic_order": "none"}, "notes_on_the_results": {"notes": ["Without the coupling, neither edge is a threefold level that lies clear of the other bands, so no split-off energy is given."]}, "run_times": {"this_property": ["r²SCAN+SOC single point with band energies (22 atoms, 40 k-points, with a search for the band edges over many further k-points): 18 s on 16 vCPUs (AMD EPYC)."]}}